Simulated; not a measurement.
{"formula": "CaPdF6", "space_group": "R-3", "property": "Raman spectrum", "method": {"name": "harmonic modes at Γ, from force constants, Born charges and Raman tensors by perturbation theory in r²SCAN, with Placzek's formula for a powder's areas at 532 nm and 300 K, off resonance", "program": "The DFT code, with our own scripts for the modes, their symmetries and their areas", "known_error": "In our tests on 40 insulators, half of 110 measured Raman lines were met within 1.4%, and nine in ten within 7%; the line of largest area was the one that is measured strongest in 8 of 10 crystals (whose spectra we took from memory), and no efficiency was set against a measured one."}, "notes": ["Strongest means of largest area. Widths aren't calculated, and a narrow line may stand taller.", "Only a few kinds of bond are examined in naming a mode's motion, so it may also stretch others.", "The remaining notes are on the crystal's structure and ground state.", "In our tests on compounds of Rh, Ir, Pd, Pt or Au with oxygen or a halogen, the gap in r²SCAN was typically 30 to 50% narrower than HSE06's, which may itself be too wide."], "caution": "Some of these results are doubtful; see the notes after them.", "structure": {"cell": {"a": 5.184, "c": 14.659}, "sites": [["Ca", "3a", 0, 0, 0], ["Pd", "3b", 0, 0, 0.5], ["F", "18f", 0.0373, 0.3653, 0.2432]], "relaxed_in": "r²SCAN", "starting_structure": "a measured one from the Crystallography Open Database"}, "values": {"lines_allowed_by_symmetry": 6, "strongest_line_cm-1": 593, "strongest_line_percent_of_area": 40, "strongest_line_efficiency_1e-9_per_cm_per_sr": 230, "total_efficiency_1e-9_per_cm_per_sr": 580, "lines": [{"frequency_cm-1": 112, "symmetry": "Eg", "area_percent_of_strongest": 2, "kinetic_energy_and_motion": "F 100%; turns PdF₆ groups"}, {"frequency_cm-1": 176, "symmetry": "Ag", "area_percent_of_strongest": 10, "kinetic_energy_and_motion": "F 100%; turns PdF₆ groups"}, {"frequency_cm-1": 239, "symmetry": "Ag", "area_percent_of_strongest": 24, "kinetic_energy_and_motion": "F 100%; bends PdF₆ groups"}, {"frequency_cm-1": 251, "symmetry": "Eg", "area_percent_of_strongest": 56, "kinetic_energy_and_motion": "F 100%; bends PdF₆ groups"}, {"frequency_cm-1": 563, "symmetry": "Eg", "area_percent_of_strongest": 58, "kinetic_energy_and_motion": "F 100%; stretches Pd–F antisymmetrically"}, {"frequency_cm-1": 593, "symmetry": "Ag", "area_percent_of_strongest": 100, "kinetic_energy_and_motion": "F 100%; stretches Pd–F symmetrically"}], "optical_modes_by_where_symmetry_allows_them": {"Raman": "3Ag + 3Eg", "infrared": "4Au + 4Eu"}, "mean_electronic_permittivity": 2.58}, "ground_state": {"method": "r²SCAN", "program": "dft", "energy_above_hull_meV_per_atom": 0, "magnetic_order": "none"}, "notes_on_the_results": {"notes": ["In the vibration at 593 cm⁻¹, with the largest move of an atom taken as 0.1 Å, the first-order changes of length include +0.10 Å for Pd–F (1.91 Å long) and −0.08 Å for Ca–F (2.27 Å long).", "With a least direct gap of only 2.71 eV in r²SCAN, the Raman strengths are rough, and in our test a gap of 1.2 eV gave ZnO the wrong strongest line. They grow fast as a gap narrows, so any error in the gap shows in them, and a laser of 2.33 eV that is near the real gap, or above it, gives other strengths, by resonance.", "A separate calculation of its harmonic spectrum, by frozen waves, found no imaginary mode at its own wavevectors."]}, "run_times": {"this_property": ["r²SCAN DFPT Γ-point phonons, permittivity and Born charges with their ground state (8 atoms, 162 k-points, further k-points of its own for the field's response): 17 s on 16 vCPUs (AMD EPYC).", "r²SCAN DFPT Raman tensors and χ⁽²⁾ with their ground state (8 atoms, 5×5×5 k-mesh, further k-points of its own for the field's response): 27 s on 16 vCPUs (AMD EPYC).", "Together these used 12 vCPU-minutes."]}}